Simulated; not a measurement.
{"formula": "Mg7Si4O14(OH)2", "space_group": "C2", "property": "relaxed structure and ground state", "method": {"name": "vdW-DF3-opt2", "program": "VASP 6.6.1", "in_general": "The crystal is relaxed with density functional theory in VASP, a plane-wave PAW code, using vdW-DF3-opt2, a nonlocal van der Waals functional, with spin. DFT starts from a learned potential's guess (PET-MAD or PET-OMat) where that lies near the starting structure, and from the starting structure too where the guess goes far. A few collinear magnetic orders are tried wherever a moment survives, and the relaxation keeps the starting symmetry unless such an order lowers it. All this is at 0 K, for perfectly ordered crystals, without zero-point energy, spin–orbit coupling or a Hubbard U. VASP gives the energies, forces and stresses, and our own optimiser moves the atoms and the cell, with the stress corrected for the finite cutoff.", "caveats": ["Real hydrous wadsleyite has its Mg vacancies mostly on one site, at random, with H on the O beside them. This is an ordered model of it."]}, "structure": {"cell": {"a": 10.232, "b": 11.645, "c": 5.69, "beta": 126.48}, "sites": [["Mg", "2a", 0, 0, 0], ["Mg", "2a", 0, 0.2674, 0], ["Mg", "2b", 0, -0.0085, 0.5], ["Mg", "4c", 0.2214, 0.6333, 0.9803], ["Mg", "4c", 0.2278, 0.3773, -0.0515], ["H", "4c", 0.069, 0.1691, 0.4145], ["Si", "4c", 0.137, 0.5041, 0.3814], ["Si", "4c", 0.1339, 0.7604, 0.3889], ["O", "4c", 0.0105, 0.3985, 0.2518], ["O", "4c", 0.0035, 0.8684, 0.2516], ["O", "4c", 0.0175, 0.1283, 0.7668], ["O", "4c", 0.0333, 0.6319, 0.2857], ["O", "4c", 0.2491, 0.506, 0.2586], ["O", "4c", 0.2515, 0.5083, 0.7443], ["O", "4c", 0.243, 0.753, 0.2668], ["O", "4c", 0.2474, 0.7589, 0.7509]], "relaxed_in": "vdW-DF3-opt2", "starting_structure": "a guess, made by putting two H in place of one Mg in eight in wadsleyite from the Crystallography Open Database", "before_relaxation": {"space_group": "C2", "cell": {"a": 10.033, "b": 11.438, "c": 5.7, "beta": 124.62}, "sites": [["Mg", "2a", 0, 0, 0], ["Mg", "2a", 0, 0.245, 0], ["Mg", "2b", 0, 0, 0.5], ["Mg", "4c", 0.2203, 0.6225, 0.9703], ["Mg", "4c", 0.25, 0.3725, 0], ["H", "4c", 0.0591, 0.1629, 0.3849], ["Si", "4c", 0.1331, 0.4923, 0.3831], ["Si", "4c", 0.1331, 0.7527, 0.3831], ["O", "4c", 0.0054, 0.3827, 0.2554], ["O", "4c", 0.0054, 0.8623, 0.2554], ["O", "4c", 0.0331, 0.1225, 0.7831], ["O", "4c", 0.0331, 0.6225, 0.2831], ["O", "4c", 0.2425, 0.4951, 0.2538], ["O", "4c", 0.2425, 0.4951, 0.7312], ["O", "4c", 0.2425, 0.7499, 0.2538], ["O", "4c", 0.2425, 0.7499, 0.7312]]}}, "values": {"volume_Å3_per_atom": 9.4, "density_g_per_cm3": 3.29, "formation_energy_eV_per_atom": -2.784, "band_gap_eV": 4.46, "least_direct_gap_eV": 4.46, "magnetic_order": "none"}, "notes_on_the_results": {"notes": ["Relaxed Mg₇Si₄O₁₄(OH)₂: space group C2, 29 atoms in the primitive cell, 9.40 Å³ per atom, 3.29 g/cm³", "Neighbours: Mg1 and Mg3 have 6 O at 2.03 to 2.13 Å [MgO₆ octahedron, angles 83 to 97°]. Mg2, Mg4 and Mg5 have 6 O at 2.00 to 2.27 Å [MgO₆ octahedron, uneven bonds, angles 79 to 108°]. H has 1 O at 0.99 Å, and faces 1 O at 1.95 Å (O–H···O 169°). Si1 and Si2 have 4 O at 1.61 to 1.72 Å [SiO₄ tetrahedron, angles 102 to 114°]. O1 and O7 have 1 Si at 1.61 to 1.63 Å and 2 Mg at 2.00 to 2.05 Å. O2, O5, O6 and O8 have 1 Si at 1.65 to 1.66 Å and 3 Mg at 2.02 to 2.27 Å. O3 has 1 H at 0.99 Å and 4 Mg at 2.08 to 2.17 Å. O4 has 2 Si at 1.71 and 1.72 Å (121° apart) and 1 Mg at 2.10 Å. The shortest Mg–Mg distance is 2.82 Å, Si–Si 2.98 Å and Mg–Si 3.14 Å.", "DFT ends in this structure both from the starting structure and from a learned potential's guess.", "Formation energy: −2.784 eV per atom, from hcp Mg (space group P6_3/mmc), H₂ molecules, Si (space group Fd-3m) and O₂ molecules.", "Magnetism: no moments survive from a start with parallel spins.", "Band gap (vdW-DF3-opt2): 4.46 eV, direct, at Γ."]}, "run_times": {"this_calculation": ["The learned potential PET-MAD, first guess at the structure, which DFT may not use (29 atoms): 25 s on 4 vCPUs (AMD EPYC).", "VASP, vdW-DF3-opt2 single point, 3 runs (29 atoms): from 78 s (24 k-points, spin-polarised, light settings) to 2.4 min (72 k-points) on 32 vCPUs (AMD EPYC), summing to 5.2 min.", "The learned potential PET-OMat, finite-difference Hessian to precondition DFT's relaxation, 2 runs (29 atoms): 25 to 26 s each on 4 vCPUs (AMD EPYC).", "VASP, vdW-DF3-opt2 relaxation, 2 runs (29 atoms): 2.5 min (24 k-points, 4 steps) and 3.7 min (12 k-points, 6 steps) on 32 vCPUs (AMD EPYC).", "VASP, vdW-DF3-opt2 single point with band energies (29 atoms, 36 k-points, bands at 89 k-points): 3.1 min on 32 vCPUs (AMD EPYC).", "Together these used 7.8 vCPU-hours."]}}